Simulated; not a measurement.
{"formula": "YbAs2O6", "space_group": "P-31m", "property": "electric field gradients and quadrupole couplings", "method": {"name": "r²SCAN", "program": "dft", "known_error": "In our tests on 74 crystals, none a known magnet or with a U, 83 quadrupole couplings lay typically 10% from the measured ones, but small ones can be far off, and in four salts with nearly degenerate d orbitals Fe's Mössbauer splittings were mostly 1.6 to 3 times too large."}, "notes": ["The gradients are for atoms at rest. Vzz is the tensor's principal value of largest size. A coupling is the size of eQVzz/h, for the isotope's tabulated quadrupole moment Q (Stone, IAEA, INDC(NDS)-0833, 2021).", "Spin–orbit coupling is left out, which can move the gradients at and beside Yb. In our tests it moved some heavy elements' by next to nothing, and Bi's in Bi₂Se₃ by over half.", "The gradients are those of the magnetic state, whose order, uneven filling of the orbitals or slight distortion can give a site a gradient or an asymmetry that the structure's symmetry forbids. Where it makes a site's atoms differ, the largest is given. An NQR line leaves out the hyperfine field of that order, which would split it.", "The remaining notes are on the crystal's structure and ground state.", "r²SCAN binds trivalent Yb too weakly, by about 0.6 eV for each Yb atom beyond its usual error, and divalent YbCl₂ by 0.4, in our tests against measurement.", "r²SCAN can give a metal moments that are too large, or that the real one lacks, and can choose the wrong order."], "caution": "Some of these results are doubtful; see the notes after them.", "values": {"sites": {"Yb": {"Vzz_1e21_V_per_m2": null}, "As": {"Vzz_1e21_V_per_m2": 1.32, "asymmetry": 0.0, "Vzz_axis": "along c", "isotope": "75As", "quadrupole_coupling_size_MHz": 9.93, "highest_NQR_line_MHz": 4.96}, "O": {"Vzz_1e21_V_per_m2": -11.1, "asymmetry": 0.89, "isotope": "17O", "quadrupole_coupling_size_MHz": 6.89, "highest_NQR_line_MHz": 1.86}}}, "structure": {"cell": {"a": 4.898, "c": 5.038}, "sites": [["Yb", "1a", 0, 0, 0], ["As", "2d", "1/3", "2/3", 0.5], ["O", "6k", 0.3757, 0, 0.2944]], "relaxed_in": "r²SCAN", "starting_structure": "a calculated one from the Alexandria database"}, "ground_state": {"method": "r²SCAN", "program": "dft", "energy_above_hull_meV_per_atom": 107, "magnetic_order": "antiferromagnetic", "kind_of_order_is_decided_in_this_method": false}, "notes_on_the_results": {"notes": ["In 10²¹ V/m², Vzz comes out as −10.7 (asymmetry 0.04) at Yb. That isn't given as a value, since the f shell may be partly filled, and this calculation can't be relied on for which of its orbitals are filled.", "By Löwdin's projections, As's p orbital along the axis of Vzz holds 0.65 electrons, and the two across it 0.66 each on average. These counts move charge from anions to cations, so they compare only between sites with like neighbours, and to about 0.03 electron. In our tests an imbalance of under 0.2 electron followed the gradient poorly.", "At O, a coarser mesh of k-points may change the gradient by up to a quarter, or by 0.04 × 10²¹ V/m² where it is small.", "Where the asymmetry is near 1, Vzz's sign and axis say little.", "The remaining notes are on the crystal's structure and ground state.", "The magnetic order is undecided, since the lowest states are too close to rank with confidence.", "r²SCAN puts ytterbium's filled 4f states too high, which often closes a gap. In that functional the crystal's electrons nearly fill whole bands, so the real one may well be a semiconductor.", "Spin–orbit coupling takes the ground state's density of states at the Fermi level from 0.33 to 0.47 per eV per atom.", "Spin–orbit coupling takes the ground state's largest spin moment from 0.18 to 0.08 μB.", "Its moment on Yb probably comes from its 4f states lying too high, since divalent Yb has none."]}, "run_times": {"this_property": ["r²SCAN single point with electric field gradients, 2 runs (18 atoms, spin-polarised): 2.3 min (392 k-points) and 4.3 min (900 k-points) on 16 vCPUs (Intel Xeon).", "r²SCAN single point (18 atoms, 500 k-points, spin-polarised): 2.5 min on 16 vCPUs (Intel Xeon).", "Together these used 2.4 vCPU-hours."]}}